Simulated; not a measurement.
{"formula": "Ni6PtCu2", "space_group": "C2/m", "property": "electric field gradients and quadrupole couplings", "method": {"name": "r²SCAN", "program": "our DFT code", "known_error": "These runs use our DFT code's usual PAW data, as the ground state did."}, "notes": ["The gradients are for atoms at rest. Vzz is the tensor's principal value of largest size. A coupling is the size of eQVzz/h, for the isotope's tabulated quadrupole moment Q (Stone, IAEA, INDC(NDS)-0833, 2021). A site's number counts its element's sites in the structure's order.", "Spin–orbit coupling is left out, which can move the gradients at and beside Pt. In our tests it moved some heavy elements' by next to nothing, and Bi's in Bi₂Se₃ by over half.", "We haven't compared a gradient at Pt with measurement, so the known error doesn't cover it.", "The gradients are those of the magnetic state, whose order, uneven filling of the orbitals or slight distortion can give a site a gradient or an asymmetry that the structure's symmetry forbids. Where it makes a site's atoms differ, the largest is given. An NQR line leaves out the hyperfine field of that order, which would split it.", "The remaining notes are on the crystal's structure and ground state.", "r²SCAN can give a metal moments that are too large, or that the real one lacks, and can choose the wrong order."], "caution": "Some of these results are doubtful; see the notes after them.", "values": {"sites": {"Ni1": {"Vzz_1e21_V_per_m2": -1.71, "asymmetry": 0.36, "isotope": "61Ni", "quadrupole_coupling_size_MHz": 6.7, "highest_NQR_line_MHz": 3.42}, "Ni2": {"Vzz_1e21_V_per_m2": 1.1, "asymmetry": 0.41, "isotope": "61Ni", "quadrupole_coupling_size_MHz": 4.32, "highest_NQR_line_MHz": 2.22}, "Ni3": {"Vzz_1e21_V_per_m2": 1.41, "asymmetry": 0.92, "isotope": "61Ni", "quadrupole_coupling_size_MHz": 5.51, "highest_NQR_line_MHz": 3.12}, "Pt": {"Vzz_1e21_V_per_m2": 2.59, "asymmetry": 0.86, "Vzz_axis": "along b"}, "Cu": {"Vzz_1e21_V_per_m2": 1.43, "asymmetry": 0.23, "isotope": "63Cu", "quadrupole_coupling_size_MHz": 7.63, "highest_NQR_line_MHz": 3.85}}}, "structure": {"cell": {"a": 7.953, "b": 3.57, "c": 7.573, "beta": 108.65}, "sites": [["Ni", "4i", 0.0031, 0, 0.3421], ["Ni", "4i", 0.3363, 0, 0.1195], ["Ni", "4i", 0.337, 0, 0.4473], ["Pt", "2a", 0, 0, 0], ["Cu", "4i", 0.326, 0, 0.7683]], "relaxed_in": "r²SCAN", "starting_structure": "a calculated one from the Alexandria database"}, "ground_state": {"method": "r²SCAN", "program": "our DFT code", "energy_above_hull_meV_per_atom": 60, "magnetic_order": "ferromagnetic"}, "notes_on_the_results": {"notes": ["By Löwdin's projections in our DFT code, Pt's d orbitals hold 9.12 electrons, and dxy + dx²−y² − (dxz + dyz)/2 − dz² is −0.02, with z along the axis of Vzz. These counts move charge from anions to cations, so they compare only between sites with like neighbours, and to about 0.03 electron. A positive imbalance makes Vzz more positive, but uneven p orbitals, which aren't counted, often outweigh it.", "The gradient at Pt is what is left of large parts that cancel.", "The gradient at Ni1, Ni2 and Ni3 is less sure than the known error says. In our repeats of gradients over 0.3 × 10²¹ V/m² that passed our other checks, our DFT code's and VASP's sizes differed by over a quarter at 17 of 48 sites of Ni, against 4% of the sites of most other elements.", "At Ni1, Ni2, Ni3 and Cu, a coarser mesh of k-points may change the gradient by up to a quarter, or by 0.04 × 10²¹ V/m² where it is small.", "Where the asymmetry is near 1, Vzz's sign and axis say little."]}, "run_times": {"this_property": ["Our DFT code, r²SCAN single point with electric field gradients (9 atoms, 3,920 k-points, spin-polarised): 5.2 min on 16 vCPUs (Intel Xeon).", "Our DFT code, r²SCAN single point with electric field gradients on a coarser k-mesh as a check (9 atoms, 1,944 k-points, spin-polarised): 3.1 min on 16 vCPUs (Intel Xeon).", "Our DFT code, r²SCAN single point (9 atoms, 1,152 k-points, spin-polarised): 1.7 min on 16 vCPUs (AMD EPYC).", "Together these used 2.7 vCPU-hours."]}}